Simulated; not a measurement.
{"formula": "V3Cr2Ga2", "space_group": "C2/m", "property": "Bader charges", "method": {"name": "r²SCAN, with Bader's analysis of the density", "program": "our DFT code", "known_error": "In our tests on over 100 crystals, our DFT code's and VASP's mean charges of an element differed by 0.01 e in the median, and by about 0.3 e at most, in perchlorates, where our DFT code's match a calculation with all the electrons."}, "notes": ["Sites are numbered by element in the order of the structure's list, and are given only where an element's atoms differ by 0.05 e or more.", "A Bader charge is not an oxidation state: in a salt it's usually smaller, and in an alloy it also counts how the atoms share the space.", "Our own script averages the atoms' charges, and gives any maximum of the density on a bond between two like atoms of a non-metal or metalloid to those atoms.", "Electrons between the atoms, as in an electride, count as an atom's unless the density has a maximum there.", "The remaining notes are on the crystal's structure and ground state.", "r²SCAN puts the magnetic metals Cr, Fe and Co too low in energy beside many of their compounds, so one that has been made can seem unstable, most of all where that element is among its competing phases.", "r²SCAN can give a metal moments that are too large, or that the real one lacks, and can choose the wrong order."], "structure": {"cell": {"a": 9.096, "b": 3.115, "c": 6.764, "beta": 96.31}, "sites": [["V", "2a", 0, 0, 0], ["V", "4i", 0.1433, 0, 0.4282], ["Cr", "4i", 0.3018, 0, 0.8635], ["Ga", "4i", 0.4161, 0, 0.2751]], "relaxed_in": "r²SCAN", "starting_structure": "a calculated one from the Alexandria database"}, "values": {"mean_charges_e": {"V": 0.52, "Cr": -0.02, "Ga": -0.76}, "charges_of_unlike_sites_e": {"V1": 0.58, "V2": 0.49}, "mean_basin_volumes_Å3": {"V": 12.0, "Cr": 13.3, "Ga": 16.4}}, "ground_state": {"method": "r²SCAN", "program": "our DFT code", "energy_above_hull_meV_per_atom": 77, "magnetic_order": "antiferromagnetic"}, "run_times": {"this_property": ["Our DFT code, r²SCAN single point with Bader charges (14 atoms, 480 k-points, spin-polarised): 89 s on 16 vCPUs (AMD EPYC)."]}}